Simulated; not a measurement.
{"formula": "CrTa2O6", "space_group": "C2/m", "property": "magnetic ground state among collinear orders", "method": {"name": "r²SCAN+U (U = 1 eV on Cr)", "program": "dft", "known_error": "On oxides and halides with a U in our tests, it told rightly whether a magnet has a net moment or is an antiferromagnet in 158 of 184, missed measured ordered moments by 0.3 μB on average, and gave an order to 10 of 11 that really have none. Its competing phases and elements may have used any of our builds. Put on one zero, their energies agreed within 0.13 meV per atom in nine of ten, but about one magnetic run in fifty ended in another state."}, "notes": ["The moments are spins alone, and a site's is that within a sphere whose radius is about 0.4 of its atom's shortest bond.", "The values with spin–orbit coupling rest on a further run, with no atom moved and the spins started along c. All the others leave it out.", "In our tests on oxides, the gap in r²SCAN with a U missed measured ones by 0.5 eV on average, and was about as often too wide as too narrow."], "caution": "Some of these results are doubtful; see the notes after them.", "values": {"magnetic_order": "antiferromagnetic", "kind_of_order_is_decided_in_this_method": true, "net_moment_μB_per_formula_unit": 0.0, "site_moments_μB": {"Cr": [3.13, -3.13]}, "with_spin_orbit": {"sizes_of_spin_moments_μB": {"Cr": 3.12}}, "without_it_on_the_same_k_points": {"sizes_of_spin_moments_μB": {"Cr": 3.13}}, "list_of_orders": [{"order": "the ground state's order (spins opposed in none of the Cr–Cr pairs at 3.79 Å, none at 5.27 Å and all at 6.65 Å)", "energy_meV_per_magnetic_atom": -1.0}, {"order": "spins opposed in none of the Cr–Cr pairs at 3.79 Å, half at 5.27 Å and 5/6 at 6.65 Å", "energy_meV_per_magnetic_atom": -1.0}, {"order": "spins opposed in none of the Cr–Cr pairs at 3.79 Å, all at 5.27 Å and 2/3 at 6.65 Å", "energy_meV_per_magnetic_atom": -1.0}, {"order": "spins opposed in none of the Cr–Cr pairs at 3.79 Å, all at 5.27 Å and 1/3 at 6.65 Å", "energy_meV_per_magnetic_atom": -1.0}, {"order": "parallel spins", "energy_meV_per_magnetic_atom": 0}, {"order": "spins opposed in all of the Cr–Cr pairs at 3.79 Å, half at 5.27 Å and 2/3 at 6.65 Å", "energy_meV_per_magnetic_atom": 10.4}]}, "structure": {"cell": {"a": 9.839, "b": 3.787, "c": 6.642, "beta": 115.02}, "sites": [["Cr", "2a", 0, 0, 0], ["Ta", "4i", 0.1823, 0, 0.6421], ["O", "4i", 0.014, 0, 0.7052], ["O", "4i", 0.3023, 0, 0.431], ["O", "4i", 0.3466, 0, 0.9045]], "relaxed_in": "r²SCAN+U (U = 1 eV on Cr)", "starting_structure": "a calculated one from the Alexandria database"}, "ground_state": {"method": "r²SCAN+U", "program": "dft", "energy_above_hull_meV_per_atom": 72}, "notes_on_the_results": {"notes": ["By their coarse meshes of k-points, the list's energies can be several meV off.", "Another structure of this formula, one from the Materials Project in space group P-1, lies 50 meV per atom below the crystal.", "Another structure of this formula, one from the Materials Project in space group P4_2/mnm, lies 46 meV per atom below the crystal.", "The lowest calculated mixture of competing phases rests on the fitted energy of Cr, with which that metal's compounds are usually off by 0.1 eV for each of its atoms, and seldom by over 0.3. Alloys and other metal-rich compounds of Cr are left out in r²SCAN+U, and one of them might lower the mixture.", "Spins are parallel out to 5.27 Å, and opposed in all of the Cr–Cr pairs at 6.65 Å and in none at 7.52 Å. The spins form alternating (001) layers, 6.0 Å apart.", "This is the lowest state found from nine collinear starts. The list's distances and energies, per Cr, are from rougher runs with fewer k-points, on the structure relaxed from parallel spins. With the full k-points, and relaxed only where that promised a gain, this state lies 1.0 meV per Cr below parallel spins. Relaxing this order promised next to no gain, so its structure is the one to which the parallel start relaxed. The list leaves out further states, from −1.0 up.", "The electrons with a U may settle in several states, and this is the lowest that a search found in this cell."]}}